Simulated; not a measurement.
{"film": "amorphous In–Ga–Zn oxide (In:Ga:Zn = 10:1:1)", "defect": "one H in an oxygen vacancy", "method": "Plane-wave PAW DFT in VASP 6.6.1, with the potentials In_d, Ga_d_GW, Zn, O and H, at 450 eV, in a periodic amorphous cell of about 72 metal atoms, made self-consistent at the one k-point (¼, ¼, ¼). Each run begins with a rough one in PBEsol, which in a charged cell gives a BRMIX warning, as it starts from neutral atoms. Every run is a single point at a structure that r²SCAN relaxed in our DFT code, in a cell that a learned potential had quenched. A defect's structure is a minimum from a search about one site. It needn't be the lowest there, nor its charge the stable one. The cell has one defect for about 100 O, and a uniform background cancels any charge. Its O are matched to the perfect film's by the least movement, which also names any vacant site, and a distance from the defect is from the nearest of that site and its H. r²SCAN and LAK are meta-GGAs, and HSE06 is a screened hybrid. A shift is a core electron's binding energy, as XPS sees it, less its element's mean in the perfect cell. An initial-state shift has no hole, and is that of the depth of r²SCAN's 1s level, for the metals too. A shift with the hole comes from the cost in total energy of taking an electron from one atom's O 1s, In 3d, Ga 2p or Zn 2p shell and out of the cell, while the valence electrons relax, without spin, and the atoms and the other core electrons are held. That cost less the 1s level's depth is set against its mean over eight O, or two atoms of that metal, drawn at random from the perfect cell, and the difference is added to the initial-state shift. A defect's cell is aligned with the perfect one on the levels of the half of the atoms that lie furthest from the defect. The atoms described are any hydroxyl's O, the nearest metal to any H on metal and, where electrons are trapped, the nearby metal or pair of metals whose spheres gain most s electrons in r²SCAN. Beside an H, those must also match the metals that hold the electrons in our DFT code. If that leaves no O or no metal, the most changed one is added, which is that within 4 Å whose 1s level the defect moves most, up or down. In, Ga and Zn count as bonded to O within 2.65, 2.35 and 2.5 Å, and to H within 2.45, 2.2 and 2.25, and H to O within 1.3.", "film's_making": "The film is modelled by 7 cubic, periodic and stoichiometric cells of 177 atoms, with no surface and no hydrogen of their own. A learned potential cooled each from a melt, at 30 K/ps from 1,900 to 700 K, at no pressure. Most compositions were cooled more slowly, but those like this one then tend to crystallise. 1 more of this film's cells was dropped for beginning to crystallise. r²SCAN relaxed the cells to zero pressure, though a cube keeps a shear stress of about 1 GPa, and aged them: it put a vacancy (neutral, and +2) or a proton at each O, or a hydride beside each metal atom, relaxed, undid that and relaxed again, and kept any form that was over 0.04 eV lower with no O–O or metal–metal bond. A wider search can still find lower ones. A sputtered or ALD film isn't made so, and its structure may differ.", "known_errors": "An initial-state shift can have the wrong sign beside a defect: in our first 450 or so defects, r²SCAN's hole added 0.4 to 1.0 eV at a hydroxyl, and took 0.3 to 1.0 eV from a metal with trapped electrons, 0.2 ± 0.1 from a hydride's metal and 0.1 ± 0.2 from an O beside a vacancy. Beside a charged defect that was alone, with no free carriers, the shifts would be roughly 0.2 eV higher for each positive charge and lower for each negative one, which can be 100% of them, and that isn't added. The few drawn atoms leave the zero of the shifts with a hole unsure by about 0.04 eV, or 8% of a shift of 0.5 eV. In five defects' cells, a cutoff of 600 eV or four k-points moved r²SCAN's shifts by at most 0.01 eV, or 2% of their mean size. Between gases, such shifts were within about 5% of those of PySCF with all electrons, though each metal had only two or three gases. No larger cell was tried, and no second code has repeated a film.", "lab_check": "Against hydroxyls' measured O 1s shifts in eight crystalline hydroxides and oxyhydroxides, r²SCAN's were 14% (0.16 eV) off on average, mostly too small, which passes our bar of 25%. LAK's and HSE06's were 12% off. In amorphous InGaZnO₄, ZnGa₂O₄ and ZnAl₂O₄, seven separations of O 1s from a metal's line, less the same in that metal's own oxide, were 92% (0.23 eV) off in r²SCAN, which misses that bar, though the sources themselves scatter by 0.1 to 0.3 eV. The shifts of metal–metal bonds in GaSe and InSe had the right sign and were 33% too small, but are too few for a test. No shift at a vacancy or a hydride was checked.", "series": "XPS shifts: single H atoms in oxygen vacancies in amorphous In–Ga–Zn oxide (In:Ga:Zn = 10:1:1)", "cell": {"name": "cell 7, site 116", "atoms_with_no_defect": "In60 Ga6 Zn6 O105", "side_Å": 13.43, "film's_density_g/cm³": 6.57}, "charge": "−1", "hydrogen_is": "H on metal", "metals_about_the_vacant_site_in_the_perfect_film": "In3Ga", "atoms_within_4_Å_of_the_defect_or_described_below,_by_their_numbers_in_this_cell,_xyz_in_Å": "the vacant site: -1.57 0.82 -1.75; H 176: 0.00 0.00 0.00; Ga 62: -1.76 2.20 -1.01; In 51: -1.05 -1.13 -0.80; In 32: -3.45 0.55 -2.53; In 16: -0.40 0.59 -3.82; O 87: -0.18 -1.16 -2.73; O 156: -2.97 -1.46 -1.74; O 106: 0.97 1.37 2.12; O 81: -0.01 2.73 -0.36; O 168: -2.52 0.38 -4.43; O 74: -2.43 2.11 0.75; O 75: -0.74 -2.85 0.55; O 139: -2.66 -0.97 1.01; In 5: 2.90 -0.31 0.81; O 84: 2.38 -1.82 -0.66; O 129: 1.68 -1.53 2.07; Zn 68: 1.28 -2.89 0.49; O 104: -2.12 3.99 -1.50; In 22: 1.67 2.36 -1.54; In 26: -0.65 2.58 2.00; O 78: 3.11 0.88 -0.97; O 96: -4.58 2.29 -2.28; Ga 65: -1.68 -2.15 2.04; O 160: -0.76 2.50 -4.64; O 88: -0.87 -1.08 3.29; O 77: 1.56 1.40 -3.42; In 12: 1.00 -0.12 3.56; Zn 71: -4.16 -1.43 -0.18", "about_this_form": ["This form is a minimum in r²SCAN, but not in HSE06. Relaxing it in HSE06 in our DFT code led to another structure, with a move of 0.6 Å. All values here, HSE06's included, are at r²SCAN's structure.", "Its H is bonded as at charge +1, and metals nearby trap the two further electrons. Except in Ga-rich films with no In, such forms nearly always lie over their site's form at +1 in HSE06, even with the Fermi level at the conduction edge."], "atoms": [{"line": "O 1s of atom 139", "is": "the most changed O within 4 Å", "neighbours_(and_how_many_O_each_metal_has)": "Ga at 1.85 Å (4 O), Zn at 1.96 Å (4 O), In at 2.17 Å (6 O), In at 2.43 Å (4 O)", "from_the_defect_Å": 3.01, "in_the_perfect_film": "Ga at 1.87 Å (4 O), Zn at 1.99 Å (4 O), In at 2.26 Å (5 O), In at 2.26 Å (6 O)", "moved_from_there_Å": 0.22, "initial-state_shift_in_r²SCAN_eV": 0.1, "of_which_the_change_from_the_perfect_film_eV": -0.49, "shift_with_the_hole_eV": {"r²SCAN": 0.23, "LAK": 0.23, "HSE06": 0.21}}, {"line": "In 3d of atom 51", "is": "the nearest metal to an H on metal", "neighbours": "O at 2.11, 2.17, 2.21 and 2.43 Å; H at 1.74 Å; nearest metal Ga at 3.09 Å", "from_the_defect_Å": 1.74, "in_the_perfect_film": "O at 2.05, 2.14, 2.16, 2.18 and 2.26 Å; nearest metal Zn at 3.03 Å", "moved_from_there_Å": 0.32, "initial-state_shift_in_r²SCAN_eV": 0.45, "of_which_the_change_from_the_perfect_film_eV": -0.38, "shift_with_the_hole_eV": {"r²SCAN": 0.27, "LAK": 0.24, "HSE06": 0.25}}, {"line": "Ga 2p of atom 62", "is": "a metal with a share of the trapped electrons", "neighbours": "O at 1.89, 1.89 and 1.94 Å; nearest metal In at 2.81 Å", "from_the_defect_Å": 1.58, "in_the_perfect_film": "O at 1.84, 1.85, 1.86, 2.01 and 2.21 Å; nearest metal In at 3.06 Å", "moved_from_there_Å": 0.3, "s_electrons_gained_in_r²SCAN": 0.12, "initial-state_shift_in_r²SCAN_eV": 0.18, "of_which_the_change_from_the_perfect_film_eV": 0.15, "shift_with_the_hole_eV": {"r²SCAN": -0.43, "LAK": -0.43, "HSE06": -0.45}}, {"line": "In 3d of atom 32", "is": "a metal with a share of the trapped electrons", "neighbours": "O at 2.09, 2.12, 2.12 and 2.20 Å; nearest metal Ga at 2.81 Å", "from_the_defect_Å": 2.05, "in_the_perfect_film": "O at 2.06, 2.07, 2.07, 2.15 and 2.28 Å; nearest metal Ga at 3.19 Å", "moved_from_there_Å": 0.24, "s_electrons_gained_in_r²SCAN": 0.05, "initial-state_shift_in_r²SCAN_eV": 0.2, "of_which_the_change_from_the_perfect_film_eV": -0.03, "shift_with_the_hole_eV": {"r²SCAN": -0.16, "LAK": -0.21, "HSE06": -0.18}}], "other_atoms_within_4_Å": {"columns": "the atom (and its neighbours), its distance from the defect in Å, its initial-state shift in r²SCAN, and the change in that from the perfect film, in eV", "rows": ["In 16 (5 O, was 6 O) 2.38 0.03 0.24", "O 87 (In3) 2.61 -0.24 -0.07", "O 156 (In3Zn) 2.68 0.64 -0.14", "O 106 (In2Ga) 2.71 0.09 -0.06", "O 81 (In3Ga) 2.75 0.22 0.16", "O 168 (In3Zn) 2.88 0.42 -0.05", "O 74 (In3Ga) 2.95 0.00 -0.09", "O 75 (In2GaZn) 2.99 0.64 -0.35", "In 5 (5 O) 3.03 -0.36 -0.03", "O 84 (In2Zn, was In3Zn) 3.06 -0.59 -0.19", "O 129 (In3Zn) 3.07 0.18 -0.09", "Zn 68 (5 O, was 4 O) 3.19 -0.09 -0.12", "O 104 (In2Ga) 3.22 -0.26 -0.09", "In 22 (5 O) 3.27 -0.16 0.00", "In 26 (6 O) 3.33 0.24 0.04", "O 78 (In4) 3.38 0.20 0.10", "O 96 (In4, was In3Ga) 3.39 -0.22 -0.40", "Ga 65 (4 O) 3.40 0.12 -0.26", "O 160 (In2Zn) 3.44 -0.07 0.06", "O 88 (In2Ga) 3.57 -0.09 -0.07", "O 77 (In3, was In4) 3.59 0.00 0.05", "In 12 (6 O) 3.70 -0.04 -0.06", "Zn 71 (4 O) 3.78 0.12 -0.22"]}, "initial-state_shifts_in_r²SCAN_of_the_cell's_104_O": {"mean_change_from_the_perfect_film_of_the_16_within_4_Å_eV": -0.11, "greatest_eV": {"here": 0.65, "at_the_same_sites_in_the_perfect_film": 0.99}, "number_over_+0.8_eV": {"here": 0, "at_the_same_sites_in_the_perfect_film": 1}}, "rough_addition_to_the_shifts_beside_the_defect_if_it_were_alone,_with_no_background_or_free_carriers,_as_a_point_charge_in_the_film's_calculated_static_permittivity_eV": -0.17, "mean_seconds_for_one_hole_on_16_vCPUs,_with_the_last_two_starting_from_r²SCAN's_orbitals": {"the start in PBEsol": 271, "r²SCAN": 417, "LAK": 601, "HSE06": 2699}, "run_times": ["r²SCAN ground state, with core levels and field gradients, in VASP, 2 runs (177 atoms): 846 to 959 s each on 16 vCPUs (AMD EPYC).", "single points with a core hole in r²SCAN, then LAK, then HSE06, in VASP, 4 runs (177 atoms): 3,275 to 4,685 s each on 16 vCPUs (AMD EPYC, Intel Xeon).", "LAK ground state, with core levels and field gradients, in VASP (177 atoms): 803 s on 16 vCPUs (AMD EPYC).", "HSE06 ground state, with core levels and field gradients, in VASP (177 atoms): 2,813 s on 16 vCPUs (AMD EPYC)."]}